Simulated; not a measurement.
{"formula": "NbP2S8", "space_group": "P-4n2", "property": "surface energy and band edges", "of": {"face": "(0 0 1)", "termination": "2 S, with P at 0.48 Å beneath it as cut"}, "method": {"name": "r²SCAN on a slab, with HSE06 for the band edges that are marked so", "program": "dft", "known_error": "In our tests on ten faces, ionisation energies were on average 0.4 eV off in HSE06 and 0.8 in r²SCAN, and up to 1.1 and 1.7 too low (MgO), and seven faces' affinities 0.3 and 0.4 eV off on average, and up to 0.9 and 1.2; the surface energy is untested."}, "notes": ["The cut parts a slightly buckled plane of atoms, and a face that ends in the whole plane can have very different values.", "The cut breaks 2.7 P–S (2.12 Å) bonds per nm², for the two new faces together.", "The slab is bare and stoichiometric. A learned potential (PET-OMat) chose its cut and starting positions, from which r²SCAN relaxed it, with its middle held. A reconstruction may have been missed.", "The remaining notes are on the crystal's structure and ground state.", "The gap in r²SCAN is typically 20 to 30% too narrow, by our tests."], "caution": "Some of these results are doubtful; see the notes after them.", "values": {"surface_energy_J_per_m2": 0.11, "ionisation_energy_eV": 5.66, "electron_affinity_eV": 3.87, "ionisation_energy_hse06_eV": 6.04, "electron_affinity_hse06_eV": 3.57, "gap_at_face_eV": 1.78, "tensile_surface_stress_averaged_over_directions_N_per_m": -0.1, "outer_atoms_move_out_from_slab_middle_A": {"S": 0.03}}, "structure": {"cell": {"a": 12.155, "c": 7.579}, "sites": [["Nb", "4f", 0.0832, 0.4168, 0.25], ["P", "8i", 0.075, 0.1737, 0.0746], ["S", "8i", 0.0095, 0.7762, 0.2863], ["S", "8i", 0.0214, 0.8537, 0.8456], ["S", "8i", 0.0582, 0.5591, 0.4868], ["S", "8i", 0.1843, 0.2874, 0.0089]], "relaxed_in": "r²SCAN", "starting_structure": "a measured one from the Crystallography Open Database", "slab": {"atoms": 132, "thickness_A": 22.7, "surface_cell": {"a": 12.16, "b": 12.16, "gamma": 90.0}}}, "ground_state": {"method": "r²SCAN", "program": "dft", "energy_above_hull_meV_per_atom": 0, "magnetic_order": "none"}, "notes_on_the_results": {"notes": ["The face is weakly bound and r²SCAN lacks long-range dispersion forces, so its surface energy may be too low.", "Another cut of this face gives 0.17 J/m².", "The remaining notes are on the crystal's structure and ground state.", "Its volume ends 7% larger than in the measured structure from which it began, which is beyond the usual error."]}, "run_times": {"this_property": ["The learned potential PET-OMat, first guess at the structure, which DFT may not use (44 atoms): 10 s on 4 vCPUs (AMD EPYC).", "The learned potential PET-OMat, screening and relaxations of candidate slabs, 4 runs: from 3.2 min (at most 128 atoms, 1 face) to 10 min (at most 200 atoms, 7 faces) on 16 vCPUs, summing to 21 min.", "r²SCAN relaxation in a fixed cell, 10 runs (cell with vacuum): from 44 s (88 atoms, 4 k-points, 6 steps) to 3.3 min (132 atoms, 4 k-points, 9 steps) on 16 vCPUs (AMD EPYC), summing to 16 min.", "r²SCAN single point, 20 runs: from 15 s (88 atoms, 1 k-point, cell with vacuum) to 5.0 min (132 atoms, 20 k-points, cell with vacuum) on 16 vCPUs (AMD EPYC), summing to 25 min.", "r²SCAN single point, 3 runs: from 19 s to 22 s (both of those: 44 atoms, 16 k-points) on 4 vCPUs (AMD EPYC), summing to 63 s.", "r²SCAN single point with band energies, 4 runs (132 atoms, cell with vacuum): from 2.7 min (4 k-points, bands at 8 k-points) to 5.3 min (6 k-points, bands at 12 k-points) on 16 vCPUs (AMD EPYC), summing to 15 min.", "r²SCAN single point with band energies (44 atoms, 8 k-points, bands at 1 k-point): 14 s on 4 vCPUs (AMD EPYC).", "HSE06 single point with band energies (44 atoms, 4 k-points, bands at 1 k-point): 29 s on 32 vCPUs (AMD EPYC).", "HSE06 single point, 4 runs (88 atoms, cell with vacuum): from 61 s (1 k-point) to 7.2 min (4 k-points) on 16 vCPUs (AMD EPYC), summing to 16 min.", "Together these used 25 vCPU-hours.", "These runs were for 6 cuts of its faces together."]}}